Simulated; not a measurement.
{"material": "amorphous B₀.₉Al₀.₁O₁.₂₉N₀.₁₄ on GaN", "family": "amorphous insulators on GaN and silicon carbide", "design": {"channel": "GaN", "host": "B", "guest": "Al", "share": 0.1, "nitrogen": 0.1}, "what": "one cell of amorphous B₀.₉Al₀.₁O₁.₂₉N₀.₁₄", "formula": "Al6B50N8O72", "method": "Quenched from the melt with the learned potential PET-MAD, which also gave the vibrations, and relaxed with its cell in r²SCAN (our DFT code). The gap with vibrations is from one snapshot, so its difference from the gap at rest is noisy. A gap is at Γ. It passes over one filled level for every 20 anions, and up to as many empty ones that are spread over fewer than ten atoms. The optical permittivity is from r²SCAN in VASP.", "check_against_measurements": {"summary": "Barriers for holes were compared with 18 photoemission values from three groups, mostly of simple oxides on GaN. A change of insulator within one group's values was 0.63 eV off, against 1.03 eV for predicting no change, but among the metal oxides alone it was hardly better than predicting no change. Barriers for electrons failed the same check (1.6 eV off, no better than no change), and oxynitrides, the interface's own dipole and the other properties are unchecked.", "properties": {"barrier for holes": {"bar": "missed, with an error in a change of 0.63 eV, where 0.5 was allowed and predicting no change gives 1.03", "least_change_taken_as_resolved": "0.65 eV"}}, "failed": {"barrier for electrons": "an error in a change of 1.63 eV, against a bar of 0.50 and 1.60 for predicting no change"}}, "known_limit": "Against 12 measured cases on GaN and SiC, ten of this method's conduction edges were within about 0.8 eV, as often high as low. MgO's was about 3 eV too low, and that of an oxide of Al and Ti 1.5 eV too high. So a change in the barrier for electrons between insulators was no better than predicting none.", "caveats": ["By our own rule, a cell is partly crystallised if its cations' strongest Bragg peak is over half a perfect crystal's. Glassy ones have 0.15 to 0.4 of it, and some lie between.", "The hybrid's gaps of these glasses can miss those of real films by about 2 eV either way. Silica's is 9.9 eV against a measured 8.9 (Afanas'ev and Stesmans, 2000), and MgO's barriers on GaN are 2.3 eV for holes and 0.1 for electrons, against a measured 1.2 and 2.8 (Supardan and colleagues, 2019)."], "quench_ps": 13.8, "partly_crystallised": false, "density_g_cm3": 1.636, "optical_permittivity_zz": 2.001, "gap_ev": {"r2scan": 5.522, "hse06": 6.404, "dielectric_dependent_pbe0": 9.368, "dielectric_dependent_pbe0_with_vibrations": 9.093}, "cations": {"Al": {"anions_around": 4.167, "median_bond_angstrom": 1.795}, "B": {"anions_around": 2.96, "median_bond_angstrom": 1.37}}, "largest_force_left_ev_angstrom": 0.148, "structure_from_learned_potential": {"lattice_angstrom": [[12.623, 0.0, 0.0], [0.0, 12.623, 0.0], [0.0, 0.0, 12.623]], "sites_fractional": [["O", 0.4145, 0.7299, 0.8858], ["B", 0.1463, 0.8188, 0.9938], ["O", 0.4926, 0.4514, 0.0702], ["O", 0.2291, 0.0169, 0.1934], ["B", 0.2258, 0.6393, 0.2643], ["O", 0.1745, 0.1774, 0.7042], ["B", 0.5346, 0.8089, 0.491], ["B", 0.8038, 0.5542, 0.6159], ["B", 0.1137, 0.1296, 0.9429], ["O", 0.482, 0.092, 0.4867], ["B", 0.0805, 0.6955, 0.128], ["O", 0.6596, 0.0609, 0.7608], ["O", 0.0398, 0.5075, 0.75], ["O", 0.805, 0.6313, 0.105], ["B", 0.5617, 0.5369, 0.0698], ["O", 0.8089, 0.7642, 0.4424], ["B", 0.5504, 0.1717, 0.1114], ["B", 0.7188, 0.9201, 0.9343], ["B", 0.105, 0.3748, 0.4585], ["O", 0.5062, 0.7128, 0.2729], ["B", 0.8957, 0.8201, 0.4395], ["O", 0.1292, 0.9739, 0.5125], ["Al", 0.3886, 0.8004, 0.0039], ["O", 0.1319, 0.9, 0.9267], ["B", 0.7043, 0.7669, 0.4097], ["O", 0.6971, 0.9427, 0.0348], ["O", 0.536, 0.2966, 0.3685], ["O", 0.7936, 0.6516, 0.6609], ["B", 0.7823, 0.225, 0.6206], ["O", 0.5664, 0.414, 0.6882], ["O", 0.6278, 0.7548, 0.4852], ["O", 0.5165, 0.1835, 0.7379], ["B", 0.1389, 0.2404, 0.7851], ["O", 0.4557, 0.9169, 0.0162], ["O", 0.4437, 0.7559, 0.5155], ["B", 0.4919, 0.3563, 0.1218], ["O", 0.1641, 0.6018, 0.3433], ["B", 0.3822, 0.7476, 0.601], ["B", 0.1189, 0.4349, 0.7643], ["O", 0.8064, 0.4893, 0.2222], ["B", 0.4144, 0.0194, 0.0414], ["B", 0.9708, 0.2679, 0.56], ["O", 0.562, 0.8771, 0.2039], ["B", 0.5828, 0.7898, 0.2585], ["B", 0.0511, 0.9542, 0.8778], ["B", 0.976, 0.5442, 0.5024], ["O", 0.9036, 0.3317, 0.233], ["O", 0.0613, 0.2968, 0.5294], ["O", 0.351, 0.9585, 0.4549], ["O", 0.535, 0.613, 0.0007], ["O", 0.3958, 0.5017, 0.8332], ["B", 0.9302, 0.6419, 0.8889], ["O", 0.3013, 0.5986, 0.0183], ["O", 0.6368, 0.1551, 0.1776], ["O", 0.8346, 0.8125, 0.7425], ["B", 0.0996, 0.1868, 0.14], ["O", 0.2027, 0.1025, 0.3606], ["B", 0.7487, 0.5545, 0.1556], ["B", 0.2182, 0.7005, 0.6801], ["B", 0.4518, 0.986, 0.4689], ["B", 0.4153, 0.1645, 0.5295], ["B", 0.912, 0.6291, 0.087], ["O", 0.0896, 0.3319, 0.7575], ["B", 0.2762, 0.152, 0.6792], ["O", 0.2179, 0.4717, 0.7864], ["O", 0.6811, 0.7763, 0.3056], ["O", 0.8177, 0.1656, 0.2131], ["O", 0.3504, 0.349, 0.7326], ["O", 0.1483, 0.2178, 0.8908], ["O", 0.2787, 0.7157, 0.5915], ["O", 0.897, 0.5224, 0.569], ["O", 0.0674, 0.7716, 0.049], ["B", 0.7228, 0.2156, 0.1999], ["B", 0.2256, 0.0571, 0.0922], ["O", 0.3096, 0.0355, 0.0257], ["N", 0.6853, 0.2199, 0.6536], ["N", 0.0631, 0.4784, 0.4638], ["O", 0.982, 0.9028, 0.8131], ["O", 0.8321, 0.6541, 0.8461], ["Al", 0.2278, 0.2382, 0.3196], ["O", 0.1211, 0.6574, 0.672], ["O", 0.2489, 0.7853, 0.0121], ["O", 0.1188, 0.9389, 0.3257], ["O", 0.9993, 0.6363, 0.4445], ["N", 0.1372, 0.1164, 0.0546], ["O", 0.3327, 0.6473, 0.2876], ["O", 0.6441, 0.5371, 0.1403], ["N", 0.8793, 0.2319, 0.5852], ["O", 0.5302, 0.2698, 0.0699], ["O", 0.3795, 0.7328, 0.1294], ["B", 0.4081, 0.6994, 0.231], ["O", 0.4253, 0.7662, 0.7009], ["B", 0.061, 0.6142, 0.7515], ["N", 0.4977, 0.0778, 0.085], ["B", 0.5932, 0.9894, 0.8088], ["B", 0.6327, 0.4295, 0.6069], ["O", 0.7247, 0.4833, 0.6151], ["O", 0.6094, 0.3906, 0.5062], ["O", 0.0522, 0.0614, 0.8839], ["O", 0.4666, 0.2687, 0.5468], ["Al", 0.413, 0.5844, 0.9388], ["O", 0.7168, 0.3242, 0.2043], ["O", 0.2602, 0.7226, 0.7793], ["O", 0.9874, 0.6506, 0.1627], ["O", 0.016, 0.6744, 0.8277], ["O", 0.1804, 0.3407, 0.3951], ["B", 0.4443, 0.1015, 0.7698], ["B", 0.3229, 0.4398, 0.7856], ["Al", 0.5786, 0.957, 0.0979], ["O", 0.5353, 0.9155, 0.4709], ["B", 0.8196, 0.7062, 0.7494], ["O", 0.994, 0.1798, 0.1642], ["Al", 0.4729, 0.3169, 0.686], ["B", 0.0738, 0.9305, 0.4307], ["B", 0.0852, 0.5762, 0.4064], ["O", 0.1695, 0.2423, 0.1969], ["O", 0.363, 0.2344, 0.3421], ["N", 0.1861, 0.6696, 0.1628], ["B", 0.9082, 0.226, 0.2064], ["B", 0.4453, 0.2897, 0.3075], ["O", 0.341, 0.1216, 0.764], ["N", 0.9774, 0.8773, 0.4389], ["B", 0.6276, 0.1536, 0.7164], ["N", 0.3122, 0.143, 0.5715], ["B", 0.8073, 0.3823, 0.2228], ["B", 0.8777, 0.8774, 0.8187], ["B", 0.1802, 0.0181, 0.2903], ["O", 0.4419, 0.3475, 0.2162], ["Al", 0.2447, 0.0422, 0.4862], ["B", 0.5401, 0.3176, 0.4724], ["O", 0.4847, 0.0079, 0.8028], ["B", 0.3663, 0.7419, 0.7878], ["B", 0.2701, 0.6797, 0.0814], ["O", 0.6334, 0.908, 0.8632], ["O", 0.8216, 0.914, 0.9029], ["O", 0.9485, 0.6042, 0.9875]]}, "structure_after_r2scan": {"lattice_angstrom": [[12.579, -0.204, -0.488], [-0.204, 13.115, -0.324], [-0.488, -0.324, 12.129]], "sites_fractional": [["O", 0.4243, 0.6826, 0.9497], ["B", 0.1533, 0.8134, 0.024], ["O", 0.5859, 0.3886, 0.0861], ["O", 0.2392, 0.0342, 0.1705], ["B", 0.2074, 0.6356, 0.3028], ["O", 0.1691, 0.1873, 0.6624], ["B", 0.5532, 0.8503, 0.5278], ["B", 0.7926, 0.5635, 0.6011], ["B", 0.121, 0.1187, 0.9013], ["O", 0.4935, 0.1146, 0.4851], ["B", 0.0706, 0.6955, 0.1453], ["O", 0.6555, 0.143, 0.8318], ["O", 0.0446, 0.4995, 0.6914], ["O", 0.8217, 0.5634, 0.063], ["B", 0.5633, 0.4911, 0.1011], ["O", 0.8076, 0.8081, 0.44], ["B", 0.5903, 0.1215, 0.1245], ["B", 0.7141, 0.9298, 0.9302], ["B", 0.0477, 0.3586, 0.4259], ["O", 0.4924, 0.7121, 0.3175], ["B", 0.9002, 0.845, 0.416], ["O", 0.1441, 0.9817, 0.488], ["Al", 0.4011, 0.7758, 0.0595], ["O", 0.1473, 0.8954, 0.9595], ["B", 0.6997, 0.8002, 0.4165], ["O", 0.699, 0.8818, 0.0235], ["O", 0.5313, 0.3113, 0.3703], ["O", 0.8385, 0.6562, 0.636], ["B", 0.7602, 0.275, 0.6643], ["O", 0.5377, 0.4617, 0.6883], ["O", 0.6371, 0.792, 0.5021], ["O", 0.5055, 0.2436, 0.7763], ["B", 0.1124, 0.2357, 0.7402], ["O", 0.438, 0.8939, 0.0082], ["O", 0.4842, 0.8186, 0.5999], ["B", 0.5366, 0.3031, 0.1192], ["O", 0.1447, 0.5931, 0.3748], ["B", 0.4228, 0.7665, 0.6647], ["B", 0.1, 0.4199, 0.733], ["O", 0.7807, 0.4621, 0.2141], ["B", 0.4286, 0.9993, 0.0438], ["B", 0.9076, 0.2736, 0.5312], ["O", 0.5328, 0.8006, 0.1553], ["B", 0.5613, 0.7681, 0.2605], ["B", 0.0673, 0.9335, 0.8919], ["B", 0.927, 0.5233, 0.4715], ["O", 0.8985, 0.3472, 0.1314], ["O", 0.9759, 0.2804, 0.4597], ["O", 0.3646, 0.9778, 0.4414], ["O", 0.4646, 0.5242, 0.091], ["O", 0.3687, 0.4642, 0.877], ["B", 0.9643, 0.6295, 0.871], ["O", 0.2527, 0.5859, 0.043], ["O", 0.6879, 0.1158, 0.1841], ["O", 0.8298, 0.8107, 0.7436], ["B", 0.1093, 0.2015, 0.0845], ["O", 0.2165, 0.116, 0.3462], ["B", 0.7527, 0.5292, 0.1341], ["B", 0.258, 0.6791, 0.6924], ["B", 0.4648, 0.0097, 0.4692], ["B", 0.4283, 0.1811, 0.5336], ["B", 0.9242, 0.5971, 0.0639], ["O", 0.062, 0.3229, 0.7084], ["B", 0.2762, 0.1758, 0.6686], ["O", 0.1899, 0.4436, 0.8015], ["O", 0.6598, 0.7984, 0.3076], ["O", 0.8551, 0.1689, 0.1272], ["O", 0.3284, 0.3682, 0.7082], ["O", 0.106, 0.2047, 0.8432], ["O", 0.3227, 0.7288, 0.625], ["O", 0.8388, 0.5023, 0.524], ["O", 0.0674, 0.7702, 0.0674], ["B", 0.767, 0.1896, 0.1828], ["B", 0.2472, 0.0709, 0.0677], ["O", 0.3385, 0.0489, 0.0173], ["N", 0.6802, 0.2931, 0.7237], ["N", 0.0087, 0.4592, 0.4272], ["O", 0.9798, 0.8747, 0.8565], ["O", 0.8665, 0.659, 0.8322], ["Al", 0.2131, 0.2507, 0.3135], ["O", 0.1599, 0.6399, 0.6579], ["O", 0.252, 0.773, 0.0469], ["O", 0.1238, 0.9587, 0.2903], ["O", 0.9686, 0.6187, 0.4459], ["N", 0.1655, 0.1307, 0.0152], ["O", 0.3168, 0.6409, 0.3382], ["O", 0.6494, 0.5588, 0.1212], ["N", 0.8351, 0.257, 0.5974], ["O", 0.567, 0.2112, 0.0753], ["O", 0.3625, 0.6983, 0.1688], ["B", 0.3908, 0.6817, 0.2777], ["O", 0.4588, 0.7536, 0.7744], ["B", 0.0861, 0.5972, 0.7216], ["N", 0.5271, 0.0304, 0.1044], ["B", 0.5884, 0.0627, 0.8488], ["B", 0.6174, 0.4668, 0.6208], ["O", 0.7012, 0.5346, 0.6452], ["O", 0.6113, 0.4095, 0.5204], ["O", 0.0812, 0.0281, 0.8518], ["O", 0.4749, 0.2847, 0.5546], ["Al", 0.3685, 0.5497, 0.9892], ["O", 0.7564, 0.2851, 0.232], ["O", 0.2961, 0.6652, 0.8004], ["O", 0.9765, 0.6431, 0.1575], ["O", 0.0504, 0.6491, 0.8094], ["O", 0.1401, 0.3279, 0.3954], ["B", 0.4352, 0.1595, 0.796], ["B", 0.2966, 0.4255, 0.7963], ["Al", 0.58, 0.9041, 0.0789], ["O", 0.5477, 0.9443, 0.484], ["B", 0.8444, 0.7085, 0.7359], ["O", 0.0077, 0.2261, 0.0447], ["Al", 0.4606, 0.3534, 0.6914], ["B", 0.0855, 0.9418, 0.3965], ["B", 0.0521, 0.561, 0.4074], ["O", 0.1496, 0.2376, 0.1841], ["O", 0.3449, 0.2892, 0.3349], ["N", 0.1717, 0.6734, 0.199], ["B", 0.9229, 0.248, 0.1019], ["B", 0.4403, 0.3003, 0.2968], ["O", 0.3302, 0.1684, 0.7729], ["N", 0.9889, 0.8855, 0.3979], ["B", 0.6213, 0.2275, 0.7804], ["N", 0.328, 0.1541, 0.5699], ["B", 0.8135, 0.3658, 0.1936], ["B", 0.8729, 0.8755, 0.8293], ["B", 0.189, 0.0362, 0.2655], ["O", 0.4553, 0.3039, 0.1872], ["Al", 0.2579, 0.0541, 0.4729], ["B", 0.541, 0.3353, 0.479], ["O", 0.4793, 0.0729, 0.8306], ["B", 0.3953, 0.7016, 0.8399], ["B", 0.251, 0.6699, 0.1141], ["O", 0.623, 0.9732, 0.8822], ["O", 0.809, 0.9379, 0.8848], ["O", 0.9792, 0.5876, 0.9702]]}, "run_times": ["r²SCAN and HSE06 on the channel's crystal in our DFT code (4 atoms): 11 s on 16 vCPUs (Intel Xeon).", "melt, quench and vibrations of the glass with PET-MAD, 6 runs (136 atoms): 2,323 to 4,282 s each on 4 vCPUs (AMD EPYC).", "r²SCAN relaxation of the glass in our DFT code, 6 runs (136 atoms): 368 to 772 s each on 16 vCPUs (Intel Xeon).", "levels of the glass in our DFT code, once with HSE06 and twice with dielectric-dependent PBE0, 6 runs (136 atoms): 414 to 582 s each on 16 vCPUs (Intel Xeon).", "melt and quench of the insulator on the channel with PET-MAD, 10 runs (320 atoms): 1,264 to 1,703 s each on 16 vCPUs (AMD EPYC, Intel Xeon).", "r²SCAN relaxation of the stack in our DFT code, 10 runs (410 atoms): 531 to 2,457 s each on 16 vCPUs (Intel Xeon)."]}